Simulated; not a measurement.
{"subject": "A step of wet etching: the Al–N bond of Al(OH)F(H₂O)–NHAl(OH)₂(H₂O), attacked in water by OH⁻, with 3 further water molecules", "context": "The cluster is a free molecule that stands for one site of AlN, with no lattice to hold it. A metal starts with at most four neighbours here, fewer than it has in many solids, and so may react far more easily than its film. Its levels include its uptake of water, which is taken to be fast, so they aren't like for like with a nonmetal's. It can take up only the case's own few waters, which it shares with any second metal, so it may still have too few. The etchant is met in TMAH, KOH and ammonia baths. Clusters and etchants are crossed systematically, so this needn't be a workable etch, and one step's rate isn't a film's etch rate.", "cluster_smiles": "[OH][Al]([OH])(<-[OH2])[NH:2][Al:1]([OH])(<-[OH2])[F]", "etchant_smiles": "[OH-:3]", "numbered_atoms": "1 is the centre, 2 leaves it, and 3 or an atom like it attacks. Protons on N, O, S and halogens are free to move, so the names are of the starting forms.", "total_charge": -1, "method": {"search": "A learned potential (OrbMol-v2), with a correction for the solvent that we fitted to DFT, searched at random for the complexes, intermediates and saddles, with protons passing directly or by way of the other molecules. It kept only paths on which the named etchant breaks the named bond, though a water may bind the centre too, and which leave the cluster's other bonds whole. So an attack by another of the molecules, on another bond or on a capping group may be faster. It also left out structures with a further bridge to a metal, which can be much lower. Most of that search ran on a quicker network that we taught to copy the potential, which then refined the lowest. A second search tried more of the waters on each metal, and other ways of sharing them and their protons, at the minima and saddles of the likelier paths, and a third did so again at those that then seemed to decide the barrier. DFT converged those that seemed clearly lower, and ωB97M-V chose among them. B3LYP-D4 binds each of a metal's ligands about 10 kJ/mol more weakly than ωB97M-V. That, and its liking for H₃O⁺, were then allowed for in choosing those forms, the paths and the side wells. All structures are closed shells, so no path by way of radicals, or of the solid's own electrons and holes, was searched.", "structures_and_vibrations": "B3LYP-D4 in PySCF, in a C-PCM continuum of water with SMD's radii (but at least 2 Å for metals), then converged the lowest candidates, followed each saddle downhill to both its ends by relaxations in short steps, and gave the vibrations, by differences of its forces. Its basis is def2-SVP on H to F, and def2-TZVP on heavier atoms without the main groups' f functions, with diffuse functions on N, chalcogens and halogens. Every structure, vibration and energy here is from DFT or beyond. ", "energies": "Final energies are single points by PySCF, in the def2-TZVPD basis with density fitting, in SMD's continuum of water at 25 °C, with SMD18's radii for Br and I and at least 2 Å for each metal. Elements past Kr have def2's scalar-relativistic core potentials, and there is no other relativity, no spin–orbit coupling and no counterpoise correction. The second continuum is C-PCM, with 1.2 times the van der Waals radii (1.32 Å for H, and at least 2.4 Å for metals) and no surface tensions. The values in a vacuum are on the same structures. There most ions with two or more negative charges don't bind their last electrons, which only the basis holds in. CCSD(T) is a composite estimate of its basis limit in a vacuum, with ωB97M-V's solvation energy added: Hartree–Fock in quadruple zeta, MP2's correlation extrapolated from triple and quadruple zeta (both by PySCF), and Psi4's DLPNO-CCSD(T) less its local MP2 in triple zeta, with its normal cut-offs, but for a tight one on pairs and looser ones on triples. The bases are jun-cc-pV(n+d)Z for H, B to F and Al to Cl, cc-pwCVnZ for the d block, and aug-cc-pwCVnZ less its highest diffuse shell for the heavier p block, with core potentials from Cu on. The d block's outer cores and the heavier p block's d shells are correlated, and other cores are frozen. On 14 small reactions of ours, the local approximation was 0.014 eV (0.6% of their mean size) from canonical CCSD(T) on average, and at most 0.04 eV (3%), and bound every complex a little too weakly.", "charges_and_bond_orders": "Charges, Wiberg's bond orders (both in intrinsic atomic orbitals) and frontier levels are ωB97M-V's in SMD. Atoms are numbered by their lines in that point's own structure, and angles are in degrees.", "free_energies": "A free energy adds to each method's energy the zero-point and thermal terms of a rigid rotor and harmonic oscillator, with Grimme's free-rotor entropy for soft modes, at 1 mol/L. Each state is the lowest arrangement that was found for it, with no symmetry number or entropy of conformers, so values are for one bond. Changes of conformer and of hydrogen bonds, the moves of protons away from an intermediate's centre or within the reactants' and products' complexes, and a metal's uptake of water are all taken to be fast.", "barriers_and_rates": "The barrier is the largest rise in free energy along the path, from the separate reactants, their complex, or any intermediate that is reached before that rise's top. B3LYP-D4, with estimated thermal terms, judges which minima off the path are so reached. But where such a minimum seemed deep enough to raise the barrier, and its way in lay within about 30 kJ/mol of that top, ωB97M-V at 25 °C settles it for all methods. Every method's barrier is along the path that is lowest by ωB97M-V, which needn't be its own lowest. Rates are Eyring's, with no tunnelling or recrossing. The continuum is that of pure water at 25 °C at every temperature, which is a rough stand-in for a hot or concentrated bath, and its own entropy is counted in the energy. Bringing molecules together costs a gas's entropy here, so a barrier from the separate reactants probably grows too fast with temperature, by roughly 15 kJ/mol in 100 K, and these rates give no reliable activation energy."}, "known_errors": "These calculations missed their check against measurements, in every method. On 31 measured rates of molecules in water, ωB97M-V's barriers are 13 kJ/mol (17%) off on average, which is over a hundredfold in rate. It orders 49 of 53 clearly different pairs of molecules' rates rightly, but its differences are about as far off as the measured ones are large. Against 19 etch rates of Si, Ge and their compounds, each taken as one site's barrier, it's 27 kJ/mol (30%) off, and orders only 16 of 21 clear pairs rightly, so it doesn't predict selectivities. Its 22 activation energies are 30 kJ/mol (51%) too low on average. No molecule tested an oxidation, fluoride's attack on Si, or any bond of Si or Ge but Si–O, and nothing tested HfO₂, ZrO₂, a low-k film or any III–V compound but AlN. For metals, ωB97M-V's barriers are 15 kJ/mol (29%) too low on average for eight exchanges on dissolved Al and Ga. Against nine etch rates of metals' oxides they are 44 (54%) too low, and order only 8 of 14 clear pairs rightly. Water's own path also runs in such a bath, so a barrier above water's doesn't mean that this etchant slows the step. In our own tests, three new searches in place of the one, with an earlier and less thorough way of following them up, moved 102 barriers by 4 kJ/mol (6%) on average, 13 of them by over 10, and by at most 26. Converging and vibrating the structures again in a triple-zeta basis on every atom moved 21 smaller cases' barriers by 1.2 kJ/mol (1.4%) on average, and by at most 4. The forces leave out the grid's response. Adding it, on a finer grid, moved 34 structures' free energies by 0.3 kJ/mol on average (0.4% of a typical barrier), and by at most 3.", "separate_reactants": {"about": "The zero of every level is the cluster alone at 1 mol/L, and the etchant together with its waters at 1 mol/L, each in the continuum. The cluster's form has NH₂(Al)(Al) and OH(Al) in place of the named form's NH(Al)(Al) and OH₂(Al), since none was found that is clearly lower by ωB97M-V. Its metal has taken up no more water there, so the other levels include any that it then binds.", "cluster": {"centre": "Al6", "centre's_charge": 1.6, "centre's_neighbours": [{"atoms": "Al6–N5", "group": "NH₂(Al), which leaves", "length_ang": 1.918, "bond_order": 0.45, "charge": -1.07, "hydrogen_bonds_accepted": 0}, {"atoms": "Al6–O7", "group": "OH", "length_ang": 1.773, "bond_order": 0.55, "charge": -0.91, "hydrogen_bonds_accepted": 1, "angle_from_the_leaving_atom": 101}, {"atoms": "Al6–O8", "group": "OH", "length_ang": 1.739, "bond_order": 0.66, "charge": -0.99, "hydrogen_bonds_accepted": 0, "angle_from_the_leaving_atom": 112}, {"atoms": "Al6–F9", "group": "F", "length_ang": 1.705, "bond_order": 0.56, "charge": -0.66, "hydrogen_bonds_accepted": 0, "angle_from_the_leaving_atom": 108}], "highest_filled_eV": -10.97, "lowest_empty_eV": 0.445}, "etchant_with_its_waters": {"molecules": "OH⁻ + 3 H₂O", "highest_filled_eV": -9.85}}, "mechanism": "hydrolysis, in which the metal's uptake of water isn't counted as a step of its own", "lowest_path_found": [{"point": "the reactants' complex", "molecules": "Al₂H₇NO₅F⁻ + 4 H₂O", "free_energy_at_25_C_kJ_per_mol": {"ωB97M-V": -59.4, "PBE0-D3(BJ)": -57.7, "r²SCAN-D4": -59.2, "LC-ωPBE-D3(BJ)": -52.3, "ωB97M-V in C-PCM": -68.5}, "energy_without_thermal_terms_by_ωB97M-V_kJ_per_mol": -148.1, "centre": "Al6", "centre's_charge": 1.57, "centre's_neighbours": [{"atoms": "Al6–N5", "group": "NH₂(Al), which leaves", "length_ang": 1.904, "bond_order": 0.46, "charge": -1.06, "hydrogen_bonds_accepted": 0}, {"atoms": "Al6–O7", "group": "OH", "length_ang": 1.753, "bond_order": 0.6, "charge": -0.95, "hydrogen_bonds_accepted": 1, "angle_from_the_leaving_atom": 112}, {"atoms": "Al6–O8", "group": "OH", "length_ang": 1.76, "bond_order": 0.58, "charge": -0.92, "hydrogen_bonds_accepted": 2, "angle_from_the_leaving_atom": 104}, {"atoms": "Al6–F9", "group": "F", "length_ang": 1.712, "bond_order": 0.56, "charge": -0.66, "hydrogen_bonds_accepted": 0, "angle_from_the_leaving_atom": 107}]}, {"point": "saddle 1", "what": "Between the two ends of its descents, Al6–N5 breaks.", "unstable_mode_per_cm": "94i", "that_mode_mostly_changes": ["N5–Al6"], "free_energy_at_25_C_kJ_per_mol": {"ωB97M-V": -13.0, "PBE0-D3(BJ)": -8.6, "r²SCAN-D4": -16.1, "LC-ωPBE-D3(BJ)": -1.9, "ωB97M-V in C-PCM": -33.6}, "energy_without_thermal_terms_by_ωB97M-V_kJ_per_mol": -94.8, "centre": "Al6", "centre's_charge": 1.51, "centre's_neighbours": [{"atoms": "Al6–N5", "group": "NH₂(Al), which leaves", "length_ang": 2.929, "bond_order": 0.12, "charge": -1.08, "hydrogen_bonds_accepted": 0}, {"atoms": "Al6–O7", "group": "OH", "length_ang": 1.766, "bond_order": 0.58, "charge": -0.95, "hydrogen_bonds_accepted": 1, "angle_from_the_leaving_atom": 82}, {"atoms": "Al6–O8", "group": "OH", "length_ang": 1.793, "bond_order": 0.52, "charge": -0.91, "hydrogen_bonds_accepted": 1, "angle_from_the_leaving_atom": 77}, {"atoms": "Al6–F9", "group": "F", "length_ang": 1.74, "bond_order": 0.51, "charge": -0.69, "hydrogen_bonds_accepted": 0, "angle_from_the_leaving_atom": 177}, {"atoms": "Al6–O10", "group": "OH", "length_ang": 1.761, "bond_order": 0.62, "charge": -1.0, "hydrogen_bonds_accepted": 0, "angle_from_the_leaving_atom": 77}]}, {"point": "the products' complex", "molecules": "AlH₈NO₄ + AlH₃O₃F⁻ + 2 H₂O", "free_energy_at_25_C_kJ_per_mol": {"ωB97M-V": -99.7, "PBE0-D3(BJ)": -88.5, "r²SCAN-D4": -102.4, "LC-ωPBE-D3(BJ)": -89.1, "ωB97M-V in C-PCM": -115.5}, "energy_without_thermal_terms_by_ωB97M-V_kJ_per_mol": -191.0, "centre": "Al6", "centre's_charge": 1.55, "centre's_neighbours": [{"atoms": "Al6–N5", "group": "NH₃(Al), which leaves", "length_ang": 5.903, "bond_order": 0, "charge": -0.8, "hydrogen_bonds_accepted": 0}, {"atoms": "Al6–O8", "group": "OH", "length_ang": 1.755, "bond_order": 0.6, "charge": -0.98, "hydrogen_bonds_accepted": 1}, {"atoms": "Al6–F9", "group": "F", "length_ang": 1.72, "bond_order": 0.54, "charge": -0.67, "hydrogen_bonds_accepted": 0}, {"atoms": "Al6–O10", "group": "OH", "length_ang": 1.771, "bond_order": 0.56, "charge": -0.94, "hydrogen_bonds_accepted": 1}, {"atoms": "Al6–O12", "group": "OH", "length_ang": 1.763, "bond_order": 0.59, "charge": -0.96, "hydrogen_bonds_accepted": 1}]}], "barrier": {"at_25_C_kJ_per_mol": {"ωB97M-V": 46.4, "PBE0-D3(BJ)": 49.0, "r²SCAN-D4": 43.1, "LC-ωPBE-D3(BJ)": 50.4, "ωB97M-V in C-PCM": 35.0}, "range_over_the_methods_kJ_per_mol": 15.4, "that_range_as_percent_of_ωB97M-V's_barrier": 33, "by_ωB97M-V_it_runs": "from the reactants' complex to saddle 1", "its_parts_by_ωB97M-V_kJ_per_mol": {"energy_in_a_vacuum": 60.5, "the_continuum": -7.3, "zero_point_energy": -8.7, "thermal_enthalpy": -1.3, "minus_T_times_entropy": 3.1}, "the_same_rise_by_the_structures'_B3LYP-D4_kJ_per_mol": 52.1}, "rates": [{"celsius": 25, "barrier_by_ωB97M-V_kJ_per_mol": 46.4, "log10_of_the_rate_per_second_with_1_mol_per_L_of_etchant": {"ωB97M-V": 4.7, "PBE0-D3(BJ)": 4.2, "r²SCAN-D4": 5.2, "LC-ωPBE-D3(BJ)": 4.0, "ωB97M-V in C-PCM": 6.7}}, {"celsius": 80, "barrier_by_ωB97M-V_kJ_per_mol": 46.8, "log10_of_the_rate_per_second_with_1_mol_per_L_of_etchant": {"ωB97M-V": 5.9, "PBE0-D3(BJ)": 5.5, "r²SCAN-D4": 6.4, "LC-ωPBE-D3(BJ)": 5.3, "ωB97M-V in C-PCM": 7.6}}], "net_reaction": {"about": "That bond's reaction with the neutral reagent, between separate molecules in the continuum with no explicit water, each at 1 mol/L but for water, which is pure. The form of [OH][Al]([OH])(<-[OH2])[NH][Al]([OH])(<-[OH2])[F] that is used has NH₂(Al)(Al) and OH(Al) in place of the named form's NH(Al)(Al) and OH₂(Al), since none was found that is clearly lower by ωB97M-V. The form of [NH2][Al]([OH])([OH])<-[OH2] that is used has NH₃(Al) and OH(Al) in place of the named form's NH₂(Al) and OH₂(Al), since none was found that is clearly lower by ωB97M-V. Against eight measured equilibria, ωB97M-V's net reactions are 28 kJ/mol (109%) too favourable for the four in which HF replaces a borate's OH, and 6 (47%) off on average for the rest.", "smiles": "O + [OH][Al]([OH])(<-[OH2])[NH][Al]([OH])(<-[OH2])[F] >> [NH2][Al]([OH])([OH])<-[OH2] + [OH][Al]([OH])(<-[OH2])[F]", "free_energy_at_25_C_kJ_per_mol": {"ωB97M-V": -32.5, "PBE0-D3(BJ)": -24.3, "r²SCAN-D4": -28.7, "LC-ωPBE-D3(BJ)": -27.3, "CCSD(T)": -35.3, "ωB97M-V in C-PCM": -25.4}, "energy_without_thermal_terms_by_ωB97M-V_kJ_per_mol": -9.2}, "starts_in_the_search": 11837, "series": ["M(OH)F(H₂O)–NHM(OH)₂(H₂O), in which what changes is the element M", "Al(OH)F(H₂O)–NHAl(OH)₂(H₂O) with each etchant"], "structures_ang": {"the separate cluster": ["O 0.957 2.747 -0.684", "Al 0.878 1.086 -0.197", "O 2.203 0.341 0.637", "O 0.548 0.195 -1.786", "N -0.664 0.599 0.818", "Al -1.328 -1.195 0.680", "O -1.091 -1.520 -1.047", "O -0.530 -2.275 1.784", "F -2.986 -1.183 1.078", "H 1.302 3.404 -0.065", "H 3.103 0.472 0.310", "H -0.138 -0.588 -1.641", "H 0.294 0.703 -2.574", "H -1.426 1.239 0.563", "H -1.068 -2.429 -1.379", "H -0.480 0.797 1.810", "H 0.425 -2.395 1.695"], "the reactants' complex": ["O -0.102 -0.226 -2.033", "Al -0.817 1.011 -1.002", "O -0.454 2.660 -1.502", "O -2.523 0.571 -0.945", "N -0.100 0.957 0.778", "Al 1.584 0.146 1.142", "O 2.730 0.398 -0.160", "O 1.188 -1.529 1.510", "F 2.251 0.949 2.500", "O -1.357 -1.666 2.668", "O 2.285 2.980 -1.123", "O -2.635 -1.956 0.172", "O -0.071 -2.612 -0.719", "H 0.781 -0.047 -2.382", "H -0.707 2.924 -2.397", "H -3.118 1.162 -0.465", "H -0.432 -1.661 2.334", "H -0.061 1.927 1.113", "H 2.655 -0.174 -0.936", "H 1.882 -2.105 1.859", "H -0.791 0.500 1.386", "H -1.894 -1.746 1.847", "H 2.501 2.076 -0.796", "H 1.314 2.938 -1.283", "H -2.680 -1.047 -0.214", "H -1.780 -2.304 -0.175", "H -0.054 -1.791 -1.273", "H 0.406 -2.333 0.097"], "saddle 1": ["O 1.538 2.390 -2.288", "Al 1.087 1.370 -0.936", "O -0.714 1.571 -0.622", "O 1.300 -0.320 -1.425", "N 1.748 1.609 0.748", "Al 0.175 -0.245 2.380", "O 0.722 -1.403 1.165", "O -1.060 0.910 1.784", "F -0.758 -1.279 3.424", "O 1.345 0.399 3.528", "O -0.839 -1.809 -2.186", "O -1.221 -3.011 0.292", "O -2.411 0.366 -2.231", "H 1.589 3.343 -2.137", "H -1.395 1.158 -1.238", "H 1.047 -1.068 0.306", "H 2.122 -0.569 -1.868", "H 1.606 2.512 1.202", "H 2.722 1.346 0.907", "H -0.950 1.308 0.356", "H -1.971 0.703 2.034", "H 1.966 1.020 3.125", "H -0.029 -1.287 -1.949", "H -1.034 -2.319 -1.364", "H -0.908 -3.925 0.362", "H -0.486 -2.450 0.679", "H -1.930 -0.510 -2.245", "H -3.261 0.189 -1.801"], "the products' complex": ["O -0.370 -0.575 -1.406", "Al -1.004 -1.381 0.066", "O 0.092 -1.642 1.463", "O -2.695 -1.948 0.077", "N -0.433 -3.245 -0.610", "Al 1.408 2.324 0.058", "O -2.252 2.335 -0.973", "O 0.395 2.014 -1.342", "F 1.714 4.016 0.060", "O 0.508 1.868 1.513", "O 2.689 -1.287 0.615", "O 2.928 1.432 0.092", "O -1.531 0.387 0.807", "H 0.053 -1.127 -2.075", "H 0.028 -1.014 2.194", "H -3.343 -1.309 0.401", "H 1.003 1.599 2.299", "H 0.578 -3.325 -0.746", "H -1.267 2.370 -1.138", "H 0.169 1.052 -1.440", "H -0.690 -3.976 0.059", "H -0.869 -3.504 -1.499", "H -2.464 3.159 -0.508", "H 1.756 -1.411 0.919", "H 2.766 -0.324 0.420", "H 3.554 1.579 -0.630", "H -1.973 1.009 0.175", "H -0.749 0.924 1.150"]}, "run_times": ["search by a learned potential (OrbMol-v2) plus a model of solvation (28 atoms): 852 s on 32 vCPUs (AMD EPYC).", "convergence of saddles, with the descents to their ends, by B3LYP-D4 in C-PCM water, in PySCF (28 atoms): 531 s on 8 vCPUs (Intel Xeon).", "relaxation of the lowest candidates by B3LYP-D4 in C-PCM water, in PySCF, 4 runs (17 to 28 atoms): 157 to 443 s each on 8 vCPUs (AMD EPYC, Intel Xeon).", "search by a learned potential (OrbMol-v2) plus a model of solvation, 10 runs (11 to 28 atoms): 48 to 1,049 s each on 16 vCPUs (AMD EPYC).", "vibrations by B3LYP-D4 in C-PCM water, in PySCF, 4 runs (28 atoms): 613 to 712 s each on 32 vCPUs (AMD EPYC, Intel Xeon).", "def2-TZVPD single points in PySCF, in four functionals in SMD water, and in ωB97M-V also in C-PCM and a vacuum, 4 runs (28 atoms): 636 to 780 s each on 8 vCPUs (AMD EPYC).", "vibrations by B3LYP-D4 in C-PCM water, in PySCF (17 atoms): 214 s on 16 vCPUs (AMD EPYC).", "relaxation of the lowest candidates by B3LYP-D4 in C-PCM water, in PySCF, 4 runs (3 to 11 atoms): 17 to 121 s each on 4 vCPUs (AMD EPYC).", "vibrations by B3LYP-D4 in C-PCM water, in PySCF, 4 runs (3 to 11 atoms): 7 to 144 s each on 4 vCPUs (AMD EPYC, Intel Xeon).", "search by a learned potential (OrbMol-v2) plus a model of solvation, 2 runs (3 to 9 atoms): 10 to 191 s each on 4 vCPUs (AMD EPYC).", "def2-TZVPD single points in PySCF, in four functionals in SMD water, and in ωB97M-V also in C-PCM and a vacuum, 5 runs (3 to 17 atoms): 18 to 362 s each on 4 vCPUs (AMD EPYC, Intel Xeon)."]}